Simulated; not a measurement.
{"material": "amorphous Al₀.₈La₀.₂O₁.₀₉N₀.₂₇ on 4H-SiC", "family": "amorphous insulators on GaN and silicon carbide", "design": {"channel": "4H-SiC", "host": "Al", "guest": "La", "share": 0.2, "nitrogen": 0.2}, "what": "one periodic stack of amorphous Al₀.₈La₀.₂O₁.₀₉N₀.₂₇ and 4H-SiC(0001), with two interfaces", "formula": "Al38La9C120H24N15O60Si120", "method": "Quenched from the melt with the learned potential PET-MAD, and partly relaxed in r²SCAN with the channel's inner planes held. The barriers use this stack's line-up, HSE06 edges for the channel, and dielectric-dependent PBE0 edges for the vibrating glass. The channel is two mirrored halves, whose backs are capped with hydrogen and face each other across a gap.", "check_against_measurements": {"summary": "Barriers for holes were compared with 18 photoemission values from three groups, mostly of simple oxides on GaN. A change of insulator within one group's values was 0.63 eV off, against 1.03 eV for predicting no change, but among the metal oxides alone it was hardly better than predicting no change. Barriers for electrons failed the same check (1.6 eV off, no better than no change), and oxynitrides, the interface's own dipole and the other properties are unchecked.", "properties": {"barrier for holes": {"bar": "missed, with an error in a change of 0.63 eV, where 0.5 was allowed and predicting no change gives 1.03", "least_change_taken_as_resolved": "0.65 eV"}}, "failed": {"barrier for electrons": "an error in a change of 1.63 eV, against a bar of 0.50 and 1.60 for predicting no change"}}, "known_limit": "Against 12 measured cases on GaN and SiC, ten of this method's conduction edges were within about 0.8 eV, as often high as low. MgO's was about 3 eV too low, and that of an oxide of Al and Ti 1.5 eV too high. So a change in the barrier for electrons between insulators was no better than predicting none.", "caveats": ["By our own rule, a cell is partly crystallised if its cations' strongest Bragg peak is over half a perfect crystal's. Glassy ones have 0.15 to 0.4 of it, and some lie between.", "The hybrid's gaps of these glasses can miss those of real films by about 2 eV either way. Silica's is 9.9 eV against a measured 8.9 (Afanas'ev and Stesmans, 2000), and MgO's barriers on GaN are 2.3 eV for holes and 0.1 for electrons, against a measured 1.2 and 2.8 (Supardan and colleagues, 2019)."], "against_photoemission": "This very pair wasn't compared. In the check's Al₂O₃ on 4H-SiC, the insulator's conduction edge over the channel's valence edge is 0.82 eV below one group's measured value, and the barrier for holes is 0.71 eV above one group's measured value. Nitrogen moves the valence edge, and this design may miss by another amount.", "quench_ps": 13.8, "partly_crystallised": false, "strongest_bragg_peak_of_the_cations": 0.182, "barriers_ev": {"electrons": 0.979, "holes": 1.187}, "r2scan_gap_at_one_k_point_ev": 2.601, "largest_force_left_ev_angstrom": 0.129, "structure_from_learned_potential": {"lattice_angstrom": [[9.228, 5.328, 0.0], [-9.228, 5.328, 0.0], [0.0, 0.0, 45.557]], "sites_fractional": [["Si", 0.0019, 0.5054, 0.6017], ["Si", 0.1651, 0.8333, 0.6029], ["Si", 0.0077, 0.009, 0.6025], ["Si", 0.1763, 0.3404, 0.6015], ["Si", 0.3325, 0.6729, 0.6023], ["Si", 0.3387, 0.1717, 0.6001], ["Si", 0.5075, 0.5074, 0.6005], ["Si", 0.6672, 0.8387, 0.6041], ["Si", 0.5035, 0.006, 0.6003], ["Si", 0.6745, 0.3394, 0.6022], ["Si", 0.8331, 0.6714, 0.6013], ["Si", 0.8379, 0.1711, 0.6003], ["C", 0.1659, 0.6704, 0.5877], ["C", 0.3321, 0.0012, 0.5881], ["C", 0.1721, 0.1729, 0.5878], ["C", 0.3384, 0.5057, 0.5878], ["C", 0.5017, 0.8381, 0.5881], ["C", 0.5054, 0.3381, 0.588], ["C", 0.67, 0.6735, 0.5877], ["C", 0.8378, 0.0035, 0.5888], ["C", 0.6712, 0.1712, 0.5869], ["C", 0.837, 0.5058, 0.5875], ["C", 0.0022, 0.8392, 0.5889], ["C", 0.0075, 0.3402, 0.5887], ["Si", 0.1662, 0.6674, 0.5463], ["Si", 0.3325, 0.9994, 0.5463], ["Si", 0.1674, 0.1677, 0.546], ["Si", 0.334, 0.5009, 0.5463], ["Si", 0.5005, 0.834, 0.5466], ["Si", 0.5012, 0.3342, 0.5462], ["Si", 0.6672, 0.6681, 0.5463], ["Si", 0.8336, 0.9998, 0.5468], ["Si", 0.6674, 0.1672, 0.546], ["Si", 0.8339, 0.5009, 0.5462], ["Si", 0.0003, 0.8343, 0.5467], ["Si", 0.0017, 0.335, 0.5464], ["C", 0.1667, 0.5, 0.5326], ["C", 0.3333, 0.8333, 0.5326], ["C", 0.1667, 1.0, 0.5326], ["C", 0.3333, 0.3333, 0.5326], ["C", 0.5, 0.6667, 0.5326], ["C", 0.5, 0.1667, 0.5326], ["C", 0.6667, 0.5, 0.5326], ["C", 0.8333, 0.8333, 0.5326], ["C", 0.6667, 1.0, 0.5326], ["C", 0.8333, 0.3333, 0.5326], ["C", 0.0, 0.6667, 0.5326], ["C", 0.0, 0.1667, 0.5326], ["Si", 0.1667, 0.5, 0.491], ["Si", 0.3333, 0.8333, 0.491], ["Si", 0.1667, 1.0, 0.491], ["Si", 0.3333, 0.3333, 0.491], ["Si", 0.5, 0.6667, 0.491], ["Si", 0.5, 0.1667, 0.491], ["Si", 0.6667, 0.5, 0.491], ["Si", 0.8333, 0.8333, 0.491], ["Si", 0.6667, 1.0, 0.491], ["Si", 0.8333, 0.3333, 0.491], ["Si", 0.0, 0.6667, 0.491], ["Si", 0.0, 0.1667, 0.491], ["C", 0.1667, 0.6667, 0.4772], ["C", 0.3333, 0.0, 0.4772], ["C", 0.1667, 0.1667, 0.4772], ["C", 0.3333, 0.5, 0.4772], ["C", 0.5, 0.8333, 0.4772], ["C", 0.5, 0.3333, 0.4772], ["C", 0.6667, 0.6667, 0.4772], ["C", 0.8333, 0.0, 0.4772], ["C", 0.6667, 0.1667, 0.4772], ["C", 0.8333, 0.5, 0.4772], ["C", 0.0, 0.8333, 0.4772], ["C", 0.0, 0.3333, 0.4772], ["Si", 0.1667, 0.6667, 0.4357], ["Si", 0.3333, 0.0, 0.4357], ["Si", 0.1667, 0.1667, 0.4357], ["Si", 0.3333, 0.5, 0.4357], ["Si", 0.5, 0.8333, 0.4357], ["Si", 0.5, 0.3333, 0.4357], ["Si", 0.6667, 0.6667, 0.4357], ["Si", 0.8333, 0.0, 0.4357], ["Si", 0.6667, 0.1667, 0.4357], ["Si", 0.8333, 0.5, 0.4357], ["Si", 0.0, 0.8333, 0.4357], ["Si", 0.0, 0.3333, 0.4357], ["C", 1.0, 0.5, 0.422], ["C", 0.1667, 0.8333, 0.422], ["C", 0.0, 0.0, 0.422], ["C", 0.1667, 0.3333, 0.422], ["C", 0.3333, 0.6667, 0.422], ["C", 0.3333, 0.1667, 0.422], ["C", 0.5, 0.5, 0.422], ["C", 0.6667, 0.8333, 0.422], ["C", 0.5, 1.0, 0.422], ["C", 0.6667, 0.3333, 0.422], ["C", 0.8333, 0.6667, 0.422], ["C", 0.8333, 0.1667, 0.422], ["Si", 1.0, 0.5, 0.3805], ["Si", 0.1667, 0.8333, 0.3805], ["Si", 0.0, 0.0, 0.3805], ["Si", 0.1667, 0.3333, 0.3805], ["Si", 0.3333, 0.6667, 0.3805], ["Si", 0.3333, 0.1667, 0.3805], ["Si", 0.5, 0.5, 0.3805], ["Si", 0.6667, 0.8333, 0.3805], ["Si", 0.5, 1.0, 0.3805], ["Si", 0.6667, 0.3333, 0.3805], ["Si", 0.8333, 0.6667, 0.3805], ["Si", 0.8333, 0.1667, 0.3805], ["C", 0.1667, 0.6667, 0.3666], ["C", 0.3333, 0.0, 0.3666], ["C", 0.1667, 0.1667, 0.3666], ["C", 0.3333, 0.5, 0.3666], ["C", 0.5, 0.8333, 0.3666], ["C", 0.5, 0.3333, 0.3666], ["C", 0.6667, 0.6667, 0.3666], ["C", 0.8333, 0.0, 0.3666], ["C", 0.6667, 0.1667, 0.3666], ["C", 0.8333, 0.5, 0.3666], ["C", 0.0, 0.8333, 0.3666], ["C", 0.0, 0.3333, 0.3666], ["H", 0.1667, 0.6667, 0.3431], ["H", 0.3333, 0.0, 0.3431], ["H", 0.1667, 0.1667, 0.3431], ["H", 0.3333, 0.5, 0.3431], ["H", 0.5, 0.8333, 0.3431], ["H", 0.5, 0.3333, 0.3431], ["H", 0.6667, 0.6667, 0.3431], ["H", 0.8333, 0.0, 0.3431], ["H", 0.6667, 0.1667, 0.3431], ["H", 0.8333, 0.5, 0.3431], ["H", 0.0, 0.8333, 0.3431], ["H", 0.0, 0.3333, 0.3431], ["Si", 0.9971, 0.5066, 0.9989], ["Si", 0.1667, 0.8372, 0.9999], ["Si", 0.9989, 0.0044, 0.001], ["Si", 0.1676, 0.339, 0.9996], ["Si", 0.3286, 0.6664, 0.9994], ["Si", 0.3346, 0.1734, 0.0026], ["Si", 0.4994, 0.5065, 0.0011], ["Si", 0.6628, 0.8388, 0.9991], ["Si", 0.501, 0.0025, 0.0011], ["Si", 0.6659, 0.3369, 0.9997], ["Si", 0.8342, 0.67, 0.9986], ["Si", 0.8343, 0.1724, 1.0], ["C", 0.165, 0.6706, 0.0135], ["C", 0.3344, 0.0041, 0.0139], ["C", 0.1664, 0.1708, 0.0141], ["C", 0.3319, 0.5032, 0.0141], ["C", 0.497, 0.8346, 0.0136], ["C", 0.5011, 0.3387, 0.0147], ["C", 0.6687, 0.6741, 0.0126], ["C", 0.8309, 0.0029, 0.0138], ["C", 0.6668, 0.17, 0.0132], ["C", 0.8304, 0.503, 0.0135], ["C", 0.9998, 0.8368, 0.0132], ["C", 0.0005, 0.3395, 0.0132], ["Si", 0.1662, 0.667, 0.055], ["Si", 0.3335, 0.0002, 0.0556], ["Si", 0.1665, 0.1676, 0.0556], ["Si", 0.3326, 0.5003, 0.0553], ["Si", 0.4995, 0.8333, 0.0553], ["Si", 0.5005, 0.3344, 0.0558], ["Si", 0.6676, 0.6684, 0.0548], ["Si", 0.8327, 0.0002, 0.0553], ["Si", 0.667, 0.1674, 0.0552], ["Si", 0.8327, 0.5006, 0.055], ["Si", 0.9997, 0.8334, 0.0551], ["Si", 0.0002, 0.3347, 0.0549], ["C", 0.1667, 0.5, 0.069], ["C", 0.3333, 0.8333, 0.069], ["C", 0.1667, 1.0, 0.069], ["C", 0.3333, 0.3333, 0.069], ["C", 0.5, 0.6667, 0.069], ["C", 0.5, 0.1667, 0.069], ["C", 0.6667, 0.5, 0.069], ["C", 0.8333, 0.8333, 0.069], ["C", 0.6667, 1.0, 0.069], ["C", 0.8333, 0.3333, 0.069], ["C", 0.0, 0.6667, 0.069], ["C", 0.0, 0.1667, 0.069], ["Si", 0.1667, 0.5, 0.1105], ["Si", 0.3333, 0.8333, 0.1105], ["Si", 0.1667, 1.0, 0.1105], ["Si", 0.3333, 0.3333, 0.1105], ["Si", 0.5, 0.6667, 0.1105], ["Si", 0.5, 0.1667, 0.1105], ["Si", 0.6667, 0.5, 0.1105], ["Si", 0.8333, 0.8333, 0.1105], ["Si", 0.6667, 1.0, 0.1105], ["Si", 0.8333, 0.3333, 0.1105], ["Si", 0.0, 0.6667, 0.1105], ["Si", 0.0, 0.1667, 0.1105], ["C", 0.1667, 0.6667, 0.1244], ["C", 0.3333, 0.0, 0.1244], ["C", 0.1667, 0.1667, 0.1244], ["C", 0.3333, 0.5, 0.1244], ["C", 0.5, 0.8333, 0.1244], ["C", 0.5, 0.3333, 0.1244], ["C", 0.6667, 0.6667, 0.1244], ["C", 0.8333, 0.0, 0.1244], ["C", 0.6667, 0.1667, 0.1244], ["C", 0.8333, 0.5, 0.1244], ["C", 0.0, 0.8333, 0.1244], ["C", 0.0, 0.3333, 0.1244], ["Si", 0.1667, 0.6667, 0.1658], ["Si", 0.3333, 0.0, 0.1658], ["Si", 0.1667, 0.1667, 0.1658], ["Si", 0.3333, 0.5, 0.1658], ["Si", 0.5, 0.8333, 0.1658], ["Si", 0.5, 0.3333, 0.1658], ["Si", 0.6667, 0.6667, 0.1658], ["Si", 0.8333, 0.0, 0.1658], ["Si", 0.6667, 0.1667, 0.1658], ["Si", 0.8333, 0.5, 0.1658], ["Si", 0.0, 0.8333, 0.1658], ["Si", 0.0, 0.3333, 0.1658], ["C", 1.0, 0.5, 0.1795], ["C", 0.1667, 0.8333, 0.1795], ["C", 0.0, 0.0, 0.1795], ["C", 0.1667, 0.3333, 0.1795], ["C", 0.3333, 0.6667, 0.1795], ["C", 0.3333, 0.1667, 0.1795], ["C", 0.5, 0.5, 0.1795], ["C", 0.6667, 0.8333, 0.1795], ["C", 0.5, 1.0, 0.1795], ["C", 0.6667, 0.3333, 0.1795], ["C", 0.8333, 0.6667, 0.1795], ["C", 0.8333, 0.1667, 0.1795], ["Si", 1.0, 0.5, 0.2211], ["Si", 0.1667, 0.8333, 0.2211], ["Si", 0.0, 0.0, 0.2211], ["Si", 0.1667, 0.3333, 0.2211], ["Si", 0.3333, 0.6667, 0.2211], ["Si", 0.3333, 0.1667, 0.2211], ["Si", 0.5, 0.5, 0.2211], ["Si", 0.6667, 0.8333, 0.2211], ["Si", 0.5, 1.0, 0.2211], ["Si", 0.6667, 0.3333, 0.2211], ["Si", 0.8333, 0.6667, 0.2211], ["Si", 0.8333, 0.1667, 0.2211], ["C", 0.1667, 0.6667, 0.2349], ["C", 0.3333, 0.0, 0.2349], ["C", 0.1667, 0.1667, 0.2349], ["C", 0.3333, 0.5, 0.2349], ["C", 0.5, 0.8333, 0.2349], ["C", 0.5, 0.3333, 0.2349], ["C", 0.6667, 0.6667, 0.2349], ["C", 0.8333, 0.0, 0.2349], ["C", 0.6667, 0.1667, 0.2349], ["C", 0.8333, 0.5, 0.2349], ["C", 0.0, 0.8333, 0.2349], ["C", 0.0, 0.3333, 0.2349], ["H", 0.1667, 0.6667, 0.2584], ["H", 0.3333, 0.0, 0.2584], ["H", 0.1667, 0.1667, 0.2584], ["H", 0.3333, 0.5, 0.2584], ["H", 0.5, 0.8333, 0.2584], ["H", 0.5, 0.3333, 0.2584], ["H", 0.6667, 0.6667, 0.2584], ["H", 0.8333, 0.0, 0.2584], ["H", 0.6667, 0.1667, 0.2584], ["H", 0.8333, 0.5, 0.2584], ["H", 0.0, 0.8333, 0.2584], ["H", 0.0, 0.3333, 0.2584], ["O", 0.7422, 0.0224, 0.8513], ["O", 0.9793, 0.5011, 0.6391], ["Al", 0.719, 0.0479, 0.8144], ["O", 0.8373, 0.5019, 0.9067], ["N", 0.2366, 0.8912, 0.7107], ["Al", 0.7938, 0.2817, 0.7875], ["Al", 0.1824, 0.2632, 0.7314], ["O", 0.3658, 0.0489, 0.9142], ["O", 0.6783, 0.4406, 0.718], ["O", 0.5487, 0.7407, 0.7402], ["Al", 0.5048, 0.3553, 0.951], ["N", 0.3281, 0.4506, 0.7397], ["O", 0.9937, 0.1332, 0.9132], ["O", 0.1861, 0.0309, 0.8698], ["Al", 0.6703, 0.272, 0.7107], ["Al", 0.0443, 0.2091, 0.8202], ["Al", 0.9188, 0.5687, 0.8278], ["Al", 0.7392, 0.8164, 0.7306], ["O", 0.8428, 0.1729, 0.9641], ["O", 0.3459, 0.1766, 0.6376], ["N", 0.3151, 0.6615, 0.6388], ["O", 0.6507, 0.8493, 0.9625], ["N", 0.5443, 0.488, 0.8068], ["O", 0.351, 0.1774, 0.9654], ["O", 0.4054, 0.1249, 0.7479], ["O", 0.5264, 0.7326, 0.8608], ["Al", 0.2901, 0.6218, 0.9271], ["N", 0.7191, 0.222, 0.7496], ["Al", 0.8691, 0.1296, 0.8834], ["O", 0.4299, 0.4475, 0.8584], ["La", 0.4948, 0.3942, 0.758], ["N", 0.4188, 0.8947, 0.7666], ["Al", 0.513, 0.1863, 0.6532], ["O", 0.3395, 0.1055, 0.8119], ["Al", 0.6413, 0.6783, 0.6618], ["O", 0.0403, 0.0416, 0.6388], ["La", 0.7421, 0.7374, 0.8131], ["O", 0.6483, 0.3325, 0.9636], ["O", 0.9617, 0.6362, 0.6925], ["La", 0.8473, 0.0107, 0.6725], ["O", 0.0201, 0.1564, 0.8584], ["Al", 0.4985, 0.7898, 0.775], ["O", 0.8488, 0.6782, 0.9624], ["Al", 0.3357, 0.0113, 0.9506], ["Al", 0.3848, 0.5001, 0.8202], ["Al", 0.4996, 0.5951, 0.8853], ["N", 0.4975, 0.1483, 0.6911], ["La", 0.2306, 0.8463, 0.884], ["N", 0.6675, 0.8382, 0.6412], ["O", 0.808, 0.0046, 0.7248], ["Al", 0.1956, 0.0714, 0.7897], ["O", 0.1223, 0.5975, 0.9131], ["O", 0.2175, 0.2041, 0.7654], ["La", 0.6362, 0.2367, 0.902], ["Al", 0.5404, 0.0885, 0.7668], ["O", 0.9486, 0.7166, 0.8069], ["O", 0.6755, 0.6493, 0.8991], ["O", 0.3251, 0.6589, 0.9643], ["Al", 0.2, 0.1807, 0.6576], ["O", 0.8322, 0.6697, 0.6379], ["O", 0.7582, 0.5393, 0.8493], ["O", 0.4954, 0.0233, 0.636], ["O", 0.0302, 0.6065, 0.8586], ["Al", 0.8038, 0.6266, 0.7137], ["Al", 0.3231, 0.0917, 0.708], ["Al", 0.3506, 0.5253, 0.6514], ["Al", 0.8317, 0.6536, 0.8828], ["O", 0.8521, 0.1862, 0.636], ["O", 0.4973, 0.4984, 0.9657], ["N", 0.6885, 0.0075, 0.9062], ["O", 0.1374, 0.9121, 0.7696], ["O", 0.892, 0.1905, 0.8014], ["N", 0.8172, 0.2514, 0.6921], ["La", 0.3939, 0.8509, 0.6741], ["Al", 0.0308, 0.9922, 0.8513], ["O", 0.5408, 0.2556, 0.8563], ["O", 0.181, 0.857, 0.9638], ["O", 0.6652, 0.8907, 0.7941], ["O", 0.9122, 0.4497, 0.8014], ["O", 0.9954, 0.0205, 0.9651], ["La", 0.2659, 0.247, 0.8947], ["Al", 0.5685, 0.417, 0.8412], ["O", 0.1445, 0.8105, 0.6393], ["O", 0.886, 0.8242, 0.8608], ["O", 0.8872, 0.3029, 0.8834], ["N", 0.6224, 0.1459, 0.8053], ["Al", 0.9814, 0.4875, 0.8887], ["N", 0.7578, 0.7493, 0.6937], ["Al", 0.9786, 0.7404, 0.7686], ["O", 0.5102, 0.521, 0.6372], ["Al", 0.5637, 0.9156, 0.9372], ["O", 0.2089, 0.3428, 0.6396], ["O", 0.1967, 0.3774, 0.8161], ["O", 0.2524, 0.6422, 0.7106], ["Al", 0.2835, 0.9199, 0.75], ["O", 0.03, 0.2852, 0.7393], ["O", 0.0572, 0.6462, 0.751], ["Al", 0.8337, 0.3215, 0.6556], ["Al", 0.9988, 0.1807, 0.9498], ["La", 0.8317, 0.8585, 0.9275], ["O", 0.3436, 0.5142, 0.9077], ["O", 0.9892, 0.5229, 0.9639], ["Al", 0.9531, 0.6233, 0.9378], ["O", 0.4605, 0.6092, 0.6826], ["N", 0.6799, 0.3329, 0.6394], ["O", 0.1578, 0.3253, 0.9635], ["O", 0.494, 0.342, 0.9137], ["Al", 0.1213, 0.6967, 0.7148], ["Al", 0.8495, 0.1883, 0.7277], ["Al", 0.577, 0.9086, 0.8723], ["O", 0.0466, 0.0422, 0.8133], ["Al", 0.4765, 0.1055, 0.8317], ["O", 0.9812, 0.7642, 0.9104], ["Al", 0.9811, 0.6641, 0.6541], ["Al", 0.3974, 0.6083, 0.7181], ["N", 0.8133, 0.7162, 0.7518], ["La", 0.1575, 0.4949, 0.7696], ["O", 0.4581, 0.9684, 0.8575], ["O", 0.3891, 0.635, 0.7966], ["O", 0.492, 0.9983, 0.9635], ["O", 0.4124, 0.8021, 0.9143], ["N", 0.2079, 0.1758, 0.6974]]}, "structure_after_r2scan": {"lattice_angstrom": [[9.228, 5.328, 0.0], [-9.228, 5.328, 0.0], [0.0, 0.0, 45.557]], "sites_fractional": [["Si", 0.9993, 0.4991, 0.6017], ["Si", 0.1617, 0.8275, 0.6029], ["Si", 0.0056, 0.0038, 0.6021], ["Si", 0.1735, 0.3342, 0.6016], ["Si", 0.3305, 0.6678, 0.6026], ["Si", 0.3367, 0.1664, 0.6001], ["Si", 0.5051, 0.5017, 0.6], ["Si", 0.6654, 0.8329, 0.6041], ["Si", 0.5004, 0.9994, 0.6004], ["Si", 0.6716, 0.333, 0.6027], ["Si", 0.8308, 0.666, 0.6011], ["Si", 0.8357, 0.1656, 0.6004], ["C", 0.1642, 0.6653, 0.5877], ["C", 0.33, 0.9965, 0.5881], ["C", 0.1706, 0.1682, 0.5876], ["C", 0.3359, 0.5007, 0.5878], ["C", 0.5001, 0.8331, 0.5882], ["C", 0.5034, 0.3332, 0.588], ["C", 0.668, 0.6684, 0.5875], ["C", 0.8359, 0.9989, 0.5887], ["C", 0.6687, 0.1658, 0.5871], ["C", 0.8346, 0.5006, 0.5876], ["C", 0.9997, 0.8345, 0.5886], ["C", 0.0053, 0.3349, 0.5887], ["Si", 0.1659, 0.6665, 0.5465], ["Si", 0.332, 0.9985, 0.5464], ["Si", 0.1673, 0.1671, 0.546], ["Si", 0.3334, 0.5001, 0.5463], ["Si", 0.5003, 0.8332, 0.5468], ["Si", 0.501, 0.3333, 0.5463], ["Si", 0.667, 0.6674, 0.5463], ["Si", 0.8331, 0.9989, 0.5468], ["Si", 0.6669, 0.1663, 0.5462], ["Si", 0.8333, 0.4999, 0.5464], ["Si", 0.9998, 0.8335, 0.5467], ["Si", 0.0016, 0.3343, 0.5465], ["C", 0.1667, 0.5, 0.5326], ["C", 0.3333, 0.8333, 0.5326], ["C", 0.1667, 1.0, 0.5326], ["C", 0.3333, 0.3333, 0.5326], ["C", 0.5, 0.6667, 0.5326], ["C", 0.5, 0.1667, 0.5326], ["C", 0.6667, 0.5, 0.5326], ["C", 0.8333, 0.8333, 0.5326], ["C", 0.6667, 1.0, 0.5326], ["C", 0.8333, 0.3333, 0.5326], ["C", 0.0, 0.6667, 0.5326], ["C", 0.0, 0.1667, 0.5326], ["Si", 0.1667, 0.5, 0.491], ["Si", 0.3333, 0.8333, 0.491], ["Si", 0.1667, 1.0, 0.491], ["Si", 0.3333, 0.3333, 0.491], ["Si", 0.5, 0.6667, 0.491], ["Si", 0.5, 0.1667, 0.491], ["Si", 0.6667, 0.5, 0.491], ["Si", 0.8333, 0.8333, 0.491], ["Si", 0.6667, 1.0, 0.491], ["Si", 0.8333, 0.3333, 0.491], ["Si", 0.0, 0.6667, 0.491], ["Si", 0.0, 0.1667, 0.491], ["C", 0.1667, 0.6667, 0.4772], ["C", 0.3333, 0.0, 0.4772], ["C", 0.1667, 0.1667, 0.4772], ["C", 0.3333, 0.5, 0.4772], ["C", 0.5, 0.8333, 0.4772], ["C", 0.5, 0.3333, 0.4772], ["C", 0.6667, 0.6667, 0.4772], ["C", 0.8333, 0.0, 0.4772], ["C", 0.6667, 0.1667, 0.4772], ["C", 0.8333, 0.5, 0.4772], ["C", 0.0, 0.8333, 0.4772], ["C", 0.0, 0.3333, 0.4772], ["Si", 0.1667, 0.6667, 0.4357], ["Si", 0.3333, 0.0, 0.4357], ["Si", 0.1667, 0.1667, 0.4357], ["Si", 0.3333, 0.5, 0.4357], ["Si", 0.5, 0.8333, 0.4357], ["Si", 0.5, 0.3333, 0.4357], ["Si", 0.6667, 0.6667, 0.4357], ["Si", 0.8333, 0.0, 0.4357], ["Si", 0.6667, 0.1667, 0.4357], ["Si", 0.8333, 0.5, 0.4357], ["Si", 0.0, 0.8333, 0.4357], ["Si", 0.0, 0.3333, 0.4357], ["C", 1.0, 0.5, 0.422], ["C", 0.1667, 0.8333, 0.422], ["C", 0.0, 0.0, 0.422], ["C", 0.1667, 0.3333, 0.422], ["C", 0.3333, 0.6667, 0.422], ["C", 0.3333, 0.1667, 0.422], ["C", 0.5, 0.5, 0.422], ["C", 0.6667, 0.8333, 0.422], ["C", 0.5, 1.0, 0.422], ["C", 0.6667, 0.3333, 0.422], ["C", 0.8333, 0.6667, 0.422], ["C", 0.8333, 0.1667, 0.422], ["Si", 1.0, 0.5, 0.3805], ["Si", 0.1667, 0.8333, 0.3805], ["Si", 0.0, 0.0, 0.3805], ["Si", 0.1667, 0.3333, 0.3805], ["Si", 0.3333, 0.6667, 0.3805], ["Si", 0.3333, 0.1667, 0.3805], ["Si", 0.5, 0.5, 0.3805], ["Si", 0.6667, 0.8333, 0.3805], ["Si", 0.5, 1.0, 0.3805], ["Si", 0.6667, 0.3333, 0.3805], ["Si", 0.8333, 0.6667, 0.3805], ["Si", 0.8333, 0.1667, 0.3805], ["C", 0.1667, 0.6667, 0.3666], ["C", 0.3333, 0.0, 0.3666], ["C", 0.1667, 0.1667, 0.3666], ["C", 0.3333, 0.5, 0.3666], ["C", 0.5, 0.8333, 0.3666], ["C", 0.5, 0.3333, 0.3666], ["C", 0.6667, 0.6667, 0.3666], ["C", 0.8333, 0.0, 0.3666], ["C", 0.6667, 0.1667, 0.3666], ["C", 0.8333, 0.5, 0.3666], ["C", 0.0, 0.8333, 0.3666], ["C", 0.0, 0.3333, 0.3666], ["H", 0.1667, 0.6667, 0.3431], ["H", 0.3333, 0.0, 0.3431], ["H", 0.1667, 0.1667, 0.3431], ["H", 0.3333, 0.5, 0.3431], ["H", 0.5, 0.8333, 0.3431], ["H", 0.5, 0.3333, 0.3431], ["H", 0.6667, 0.6667, 0.3431], ["H", 0.8333, 0.0, 0.3431], ["H", 0.6667, 0.1667, 0.3431], ["H", 0.8333, 0.5, 0.3431], ["H", 0.0, 0.8333, 0.3431], ["H", 0.0, 0.3333, 0.3431], ["Si", 0.9968, 0.5022, 0.9989], ["Si", 0.1653, 0.8328, 0.9999], ["Si", 0.9974, 0.9991, 0.0008], ["Si", 0.1652, 0.3335, 0.9993], ["Si", 0.328, 0.6615, 0.999], ["Si", 0.3338, 0.169, 0.0022], ["Si", 0.4977, 0.501, 0.0007], ["Si", 0.6623, 0.8334, 0.9995], ["Si", 0.5005, 0.9975, 0.0007], ["Si", 0.6651, 0.3329, 0.9997], ["Si", 0.8311, 0.6645, 0.9995], ["Si", 0.8339, 0.1681, 0.9995], ["C", 0.1648, 0.6666, 0.0133], ["C", 0.3342, 0.0005, 0.0137], ["C", 0.1656, 0.1664, 0.0139], ["C", 0.3306, 0.4985, 0.0138], ["C", 0.496, 0.8303, 0.0135], ["C", 0.4999, 0.3343, 0.0147], ["C", 0.6663, 0.6687, 0.013], ["C", 0.8302, 0.9991, 0.0138], ["C", 0.666, 0.1659, 0.0128], ["C", 0.83, 0.4988, 0.0138], ["C", 0.9982, 0.8322, 0.0133], ["C", 0.9994, 0.3358, 0.0132], ["Si", 0.1662, 0.6663, 0.0548], ["Si", 0.3336, 0.9998, 0.0554], ["Si", 0.1665, 0.1669, 0.0554], ["Si", 0.3322, 0.4994, 0.0551], ["Si", 0.4992, 0.8325, 0.0551], ["Si", 0.5002, 0.3337, 0.0556], ["Si", 0.6669, 0.6673, 0.0549], ["Si", 0.8325, 0.9996, 0.0551], ["Si", 0.6669, 0.1666, 0.055], ["Si", 0.8326, 0.4996, 0.055], ["Si", 0.9994, 0.8327, 0.055], ["Si", 0.0001, 0.3341, 0.0548], ["C", 0.1667, 0.5, 0.069], ["C", 0.3333, 0.8333, 0.069], ["C", 0.1667, 1.0, 0.069], ["C", 0.3333, 0.3333, 0.069], ["C", 0.5, 0.6667, 0.069], ["C", 0.5, 0.1667, 0.069], ["C", 0.6667, 0.5, 0.069], ["C", 0.8333, 0.8333, 0.069], ["C", 0.6667, 1.0, 0.069], ["C", 0.8333, 0.3333, 0.069], ["C", 0.0, 0.6667, 0.069], ["C", 0.0, 0.1667, 0.069], ["Si", 0.1667, 0.5, 0.1105], ["Si", 0.3333, 0.8333, 0.1105], ["Si", 0.1667, 1.0, 0.1105], ["Si", 0.3333, 0.3333, 0.1105], ["Si", 0.5, 0.6667, 0.1105], ["Si", 0.5, 0.1667, 0.1105], ["Si", 0.6667, 0.5, 0.1105], ["Si", 0.8333, 0.8333, 0.1105], ["Si", 0.6667, 1.0, 0.1105], ["Si", 0.8333, 0.3333, 0.1105], ["Si", 0.0, 0.6667, 0.1105], ["Si", 0.0, 0.1667, 0.1105], ["C", 0.1667, 0.6667, 0.1244], ["C", 0.3333, 0.0, 0.1244], ["C", 0.1667, 0.1667, 0.1244], ["C", 0.3333, 0.5, 0.1244], ["C", 0.5, 0.8333, 0.1244], ["C", 0.5, 0.3333, 0.1244], ["C", 0.6667, 0.6667, 0.1244], ["C", 0.8333, 0.0, 0.1244], ["C", 0.6667, 0.1667, 0.1244], ["C", 0.8333, 0.5, 0.1244], ["C", 0.0, 0.8333, 0.1244], ["C", 0.0, 0.3333, 0.1244], ["Si", 0.1667, 0.6667, 0.1658], ["Si", 0.3333, 0.0, 0.1658], ["Si", 0.1667, 0.1667, 0.1658], ["Si", 0.3333, 0.5, 0.1658], ["Si", 0.5, 0.8333, 0.1658], ["Si", 0.5, 0.3333, 0.1658], ["Si", 0.6667, 0.6667, 0.1658], ["Si", 0.8333, 0.0, 0.1658], ["Si", 0.6667, 0.1667, 0.1658], ["Si", 0.8333, 0.5, 0.1658], ["Si", 0.0, 0.8333, 0.1658], ["Si", 0.0, 0.3333, 0.1658], ["C", 1.0, 0.5, 0.1795], ["C", 0.1667, 0.8333, 0.1795], ["C", 0.0, 0.0, 0.1795], ["C", 0.1667, 0.3333, 0.1795], ["C", 0.3333, 0.6667, 0.1795], ["C", 0.3333, 0.1667, 0.1795], ["C", 0.5, 0.5, 0.1795], ["C", 0.6667, 0.8333, 0.1795], ["C", 0.5, 1.0, 0.1795], ["C", 0.6667, 0.3333, 0.1795], ["C", 0.8333, 0.6667, 0.1795], ["C", 0.8333, 0.1667, 0.1795], ["Si", 1.0, 0.5, 0.2211], ["Si", 0.1667, 0.8333, 0.2211], ["Si", 0.0, 0.0, 0.2211], ["Si", 0.1667, 0.3333, 0.2211], ["Si", 0.3333, 0.6667, 0.2211], ["Si", 0.3333, 0.1667, 0.2211], ["Si", 0.5, 0.5, 0.2211], ["Si", 0.6667, 0.8333, 0.2211], ["Si", 0.5, 1.0, 0.2211], ["Si", 0.6667, 0.3333, 0.2211], ["Si", 0.8333, 0.6667, 0.2211], ["Si", 0.8333, 0.1667, 0.2211], ["C", 0.1667, 0.6667, 0.2349], ["C", 0.3333, 0.0, 0.2349], ["C", 0.1667, 0.1667, 0.2349], ["C", 0.3333, 0.5, 0.2349], ["C", 0.5, 0.8333, 0.2349], ["C", 0.5, 0.3333, 0.2349], ["C", 0.6667, 0.6667, 0.2349], ["C", 0.8333, 0.0, 0.2349], ["C", 0.6667, 0.1667, 0.2349], ["C", 0.8333, 0.5, 0.2349], ["C", 0.0, 0.8333, 0.2349], ["C", 0.0, 0.3333, 0.2349], ["H", 0.1667, 0.6667, 0.2584], ["H", 0.3333, 0.0, 0.2584], ["H", 0.1667, 0.1667, 0.2584], ["H", 0.3333, 0.5, 0.2584], ["H", 0.5, 0.8333, 0.2584], ["H", 0.5, 0.3333, 0.2584], ["H", 0.6667, 0.6667, 0.2584], ["H", 0.8333, 0.0, 0.2584], ["H", 0.6667, 0.1667, 0.2584], ["H", 0.8333, 0.5, 0.2584], ["H", 0.0, 0.8333, 0.2584], ["H", 0.0, 0.3333, 0.2584], ["O", 0.7325, 0.9927, 0.8519], ["O", 0.9743, 0.4915, 0.639], ["Al", 0.7084, 0.0157, 0.8151], ["O", 0.8306, 0.4718, 0.908], ["N", 0.2309, 0.8651, 0.7104], ["Al", 0.7849, 0.2498, 0.7881], ["Al", 0.1717, 0.2352, 0.7313], ["O", 0.356, 0.0289, 0.914], ["O", 0.6721, 0.4177, 0.7178], ["O", 0.5409, 0.7117, 0.7403], ["Al", 0.5054, 0.349, 0.9501], ["N", 0.3172, 0.422, 0.7396], ["O", 0.9902, 0.1151, 0.9128], ["O", 0.1774, 0.9954, 0.8689], ["Al", 0.6627, 0.2488, 0.7111], ["Al", 0.035, 0.1761, 0.8196], ["Al", 0.9049, 0.5358, 0.8281], ["Al", 0.7321, 0.7925, 0.7302], ["O", 0.8433, 0.1668, 0.9637], ["O", 0.3431, 0.168, 0.6376], ["N", 0.3157, 0.6555, 0.6392], ["O", 0.6503, 0.8376, 0.9629], ["N", 0.5344, 0.455, 0.8062], ["O", 0.3523, 0.1711, 0.965], ["O", 0.3964, 0.0937, 0.7479], ["O", 0.5255, 0.7039, 0.8612], ["Al", 0.2919, 0.5949, 0.927], ["N", 0.7088, 0.1963, 0.75], ["Al", 0.8621, 0.1038, 0.8827], ["O", 0.422, 0.4186, 0.8579], ["La", 0.4837, 0.3621, 0.7575], ["N", 0.4117, 0.8647, 0.766], ["Al", 0.5074, 0.1719, 0.6535], ["O", 0.3312, 0.0765, 0.8115], ["Al", 0.6413, 0.6644, 0.661], ["O", 0.0365, 0.0334, 0.6384], ["La", 0.7289, 0.7059, 0.8145], ["O", 0.6501, 0.3302, 0.9636], ["O", 0.955, 0.6153, 0.692], ["La", 0.8431, 0.998, 0.6722], ["O", 0.0112, 0.1232, 0.8578], ["Al", 0.4909, 0.7598, 0.7751], ["O", 0.8363, 0.664, 0.9631], ["Al", 0.3337, 0.0031, 0.9508], ["Al", 0.3747, 0.4667, 0.8195], ["Al", 0.4984, 0.5656, 0.8856], ["N", 0.4897, 0.1271, 0.6913], ["La", 0.2225, 0.8142, 0.8859], ["N", 0.6662, 0.8278, 0.6414], ["O", 0.7929, 0.9797, 0.7241], ["Al", 0.1872, 0.0397, 0.7891], ["O", 0.1284, 0.5629, 0.9106], ["O", 0.2041, 0.169, 0.7643], ["La", 0.6302, 0.2098, 0.902], ["Al", 0.5317, 0.0592, 0.7672], ["O", 0.9322, 0.6796, 0.8063], ["O", 0.6748, 0.6234, 0.8996], ["O", 0.3264, 0.6528, 0.9638], ["Al", 0.1965, 0.1686, 0.6575], ["O", 0.8263, 0.66, 0.6377], ["O", 0.7442, 0.5055, 0.8495], ["O", 0.4897, 0.0098, 0.6363], ["O", 0.0105, 0.5833, 0.8601], ["Al", 0.7971, 0.604, 0.7135], ["Al", 0.313, 0.0653, 0.708], ["Al", 0.3482, 0.5163, 0.6512], ["Al", 0.8294, 0.6261, 0.8825], ["O", 0.85, 0.178, 0.636], ["O", 0.4955, 0.4897, 0.9653], ["N", 0.6843, 0.9841, 0.9065], ["O", 0.1306, 0.878, 0.7701], ["O", 0.8811, 0.1563, 0.8014], ["N", 0.8109, 0.2323, 0.6923], ["La", 0.4029, 0.8383, 0.6758], ["Al", 0.0232, 0.9603, 0.8506], ["O", 0.5254, 0.2214, 0.8567], ["O", 0.1797, 0.8527, 0.9641], ["O", 0.6565, 0.8599, 0.7943], ["O", 0.9059, 0.4172, 0.8023], ["O", 0.9927, 0.0105, 0.9648], ["La", 0.2641, 0.2133, 0.8933], ["Al", 0.5568, 0.3828, 0.8408], ["O", 0.1358, 0.8011, 0.6388], ["O", 0.8793, 0.7929, 0.8604], ["O", 0.8777, 0.2765, 0.8819], ["N", 0.6122, 0.1137, 0.8056], ["Al", 0.9757, 0.4596, 0.8894], ["N", 0.7526, 0.7277, 0.6934], ["Al", 0.9682, 0.71, 0.7684], ["O", 0.5071, 0.5127, 0.6366], ["Al", 0.5574, 0.8941, 0.9375], ["O", 0.2062, 0.3338, 0.6397], ["O", 0.1873, 0.3446, 0.8152], ["O", 0.246, 0.6163, 0.7105], ["Al", 0.2762, 0.8903, 0.7498], ["O", 0.0202, 0.2585, 0.7394], ["O", 0.0455, 0.6151, 0.7501], ["Al", 0.8288, 0.3102, 0.6561], ["Al", 0.9966, 0.1695, 0.9491], ["La", 0.8282, 0.8411, 0.9271], ["O", 0.348, 0.4866, 0.9091], ["O", 0.9881, 0.5153, 0.9637], ["Al", 0.9224, 0.5935, 0.9391], ["O", 0.4564, 0.5923, 0.6827], ["N", 0.6745, 0.3203, 0.6398], ["O", 0.1527, 0.317, 0.9634], ["O", 0.4935, 0.3215, 0.9131], ["Al", 0.1139, 0.6692, 0.714], ["Al", 0.8395, 0.1648, 0.728], ["Al", 0.5665, 0.8766, 0.8737], ["O", 0.038, 0.0097, 0.8126], ["Al", 0.4643, 0.0713, 0.8321], ["O", 0.9723, 0.7349, 0.9114], ["Al", 0.976, 0.6543, 0.654], ["Al", 0.3899, 0.5812, 0.7182], ["N", 0.8085, 0.6942, 0.7509], ["La", 0.1479, 0.4688, 0.77], ["O", 0.4468, 0.9343, 0.8577], ["O", 0.3793, 0.6049, 0.7968], ["O", 0.4903, 0.9882, 0.9628], ["O", 0.4135, 0.7776, 0.9132], ["N", 0.2002, 0.152, 0.6971]]}, "definitions": "The barrier for holes is the channel's valence edge less the insulator's, and that for electrons is the insulator's conduction edge less the channel's. By our own rule, the glass's valence edge passes over one filled level for every 20 anions, which in oxides usually puts it 0.2 to 0.7 eV under the highest, and with nitrogen can put it further. Its conduction edge passes over up to as many empty levels that are spread over fewer than ten atoms.", "run_times": ["r²SCAN and HSE06 on the channel's crystal (8 atoms): 8 s on 16 vCPUs (Intel Xeon).", "melt, quench and vibrations of the glass with PET-MAD, 6 runs (118 atoms): 2,097 to 2,229 s each on 4 vCPUs (AMD EPYC).", "r²SCAN relaxation of the glass in the DFT code, 6 runs (118 atoms): 132 to 334 s each on 16 vCPUs (Intel Xeon).", "levels of the glass in the DFT code, once with HSE06 and twice with dielectric-dependent PBE0, 6 runs (118 atoms): 230 to 458 s each on 16 vCPUs (AMD EPYC, Intel Xeon).", "melt and quench of the insulator on the channel with PET-MAD, 10 runs (290 atoms): 1,246 to 1,820 s each on 16 vCPUs (AMD EPYC).", "r²SCAN relaxation of the stack in the DFT code, 10 runs (386 atoms): 142 to 426 s each on 16 vCPUs (AMD EPYC, Intel Xeon)."]}